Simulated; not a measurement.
{"formula": "SnTe5", "space_group": "C2/m", "property": "Bader charges", "method": {"name": "r²SCAN+rVV10, with Bader's analysis of the density", "program": "our DFT code", "known_error": "In our tests on over 100 crystals, our DFT code's and VASP's mean charges of an element differed by 0.01 e in the median, and by about 0.3 e at most, in perchlorates, where our DFT code's match a calculation with all the electrons."}, "notes": ["Sites are numbered by element in the order of the structure's list, and are given only where an element's atoms differ by 0.05 e or more.", "A Bader charge is not an oxidation state: in a salt it's usually smaller, and in an alloy it also counts how the atoms share the space.", "Our own script averages the atoms' charges, and gives any maximum of the density on a bond between two like atoms of a non-metal or metalloid to those atoms.", "Electrons between the atoms, as in an electride, count as an atom's unless the density has a maximum there.", "The values leave out spin–orbit coupling."], "caution": "The crystal's structure or ground state is in some doubt; see the notes after the results.", "structure": {"cell": {"a": 13.623, "b": 4.165, "c": 7.114, "beta": 100.37}, "sites": [["Sn", "2a", 0, 0, 0], ["Te", "2d", 0, 0.5, 0.5], ["Te", "4i", 0.1359, 0, 0.3772], ["Te", "4i", 0.3666, 0, 0.1132]], "relaxed_in": "r²SCAN+rVV10", "starting_structure": "a calculated one from the Open Quantum Materials Database"}, "values": {"mean_charges_e": {"Sn": 0.85, "Te": -0.17}, "charges_of_unlike_sites_e": {"Te1": 0.4, "Te2": -0.27, "Te3": -0.36}, "mean_basin_volumes_Å3": {"Sn": 21.1, "Te": 35.5}}, "ground_state": {"method": "r²SCAN+rVV10", "program": "our DFT code", "energy_above_hull_meV_per_atom": 60, "magnetic_order": "none"}, "notes_on_the_results": {"notes": ["The remaining notes are on the crystal's structure and ground state.", "The crystal's relaxation began in space group P-1 with 6 atoms in the primitive cell, and ended within 0.03 Å of the higher symmetry of space group C2/m.", "Another structure of this formula, one from Alexandria in space group P2/m, lies 17 meV per atom below the crystal."]}, "run_times": {"this_property": ["Our DFT code, r²SCAN+rVV10 single point with Bader charges (6 atoms, 432 k-points): 16 s on 16 vCPUs (AMD EPYC)."]}}